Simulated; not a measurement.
{"material": "amorphous Ti₀.₇Ca₀.₃O₁.₇ on Si₃Ge", "family": "amorphous insulators on silicon, germanium and other cubic channels", "design": {"channel": "Si3Ge", "host": "Ti", "guest": "Ca", "share": 0.3, "nitrogen": 0}, "what": "one periodic stack of amorphous Ti₀.₇Ca₀.₃O₁.₇ and Si₃Ge(001), with two interfaces", "formula": "Ca13Ti31Ge24O91Si64", "method": "A stack is periodic, with two abrupt interfaces on Si₃Ge(001), and has no native oxide, interlayer, hydrogen or fixed charge. The insulator has just enough extra anions to take the electrons of the faces' cut bonds. The channel is an unstrained, ordered cell of eight atoms, and not a random alloy. The insulator was melted and quenched between the faces by the learned potential PET-MAD, with every mass set to 25 u, under restraints that keep the channel whole, its back bonds free of anions, the anions apart and the film unpolarised. Then r²SCAN relaxed it for up to about eight steps at one k-point, with the channel's inner planes held, and lined up the two sides by the potentials at their atoms. The insulator's edges are medians over 6 cells of the glass alone, which PET-MAD quenched and r²SCAN relaxed. They are from PBE0 with 1/ε∞ of exact exchange, in one snapshot of PET-MAD's zero-point and 300 K vibrations. The channel's edges are HSE06's at r²SCAN's lattice, with the valence edge raised as spin–orbit coupling raises r²SCAN's. The code is our DFT code, but for the channel's lattice and spin–orbit shift and the glass's ε∞, which are VASP's.", "check_against_measurements": {"summary": "This method failed its check, against internal photoemission from one group on 12 channels and photoemission from seven groups on silicon. Between channels, a change in the insulator's conduction edge over the channel's valence edge was 0.68 eV off (root mean square), where 0.5 was allowed and predicting no change gives 0.70. A change of insulator was 0.69 eV off for electrons, against 0.64, and 0.87 for holes, against 0.92. Without silica, both were about twice as far off as predicting no change. Against internal photoemission, the conduction edges of insulators other than silica lay 0.5 eV too low on silicon, on average, and 0.5 eV too high on germanium. Barriers for holes were 0.7 eV too high on average, and Al₂O₃'s and HfO₂'s on silicon 0.9 to 2.3 eV too high. Nine of the alloy channels weren't compared, SiGe among them. The channel's gap, which the barrier for electrons subtracts, is unchecked, as are the density, the permittivity and the bonds.", "properties": {}}, "caveats": ["The potential feels no long-range field, and it sets where the ions near the interface end up, and so the interface's dipole. Melting eight pairs again in r²SCAN moved their mean barriers by up to 0.7 eV, and the standard errors leave that out.", "A stack has a gap if r²SCAN gives it over 0.3 eV at its one k-point. The others are averaged in, and the mean is unsound if they are the majority.", "By our own rule, a cell is partly crystallised if its cations' strongest Bragg peak is over half a perfect crystal's. Glassy ones have 0.15 to 0.4 of it, and some lie between.", "The hybrid's gaps of these glasses can miss those of real films by about 2 eV either way. Silica's is 9.9 eV against a measured 8.9 (Afanas'ev and Stesmans, 2000)."], "against_photoemission": "This very pair wasn't compared. In the check's TiO₂ on Si, the barrier for holes is 1.13 eV above one group's measured value. This design may miss by another amount.", "this_stack": {"electron_barrier_ev": 0.818, "hole_barrier_ev": 3.371, "r2scan_gap_at_one_k_point_ev": 0.758}, "mean_of_all_stacks": {"electron_barrier_ev": 1.0, "hole_barrier_ev": 3.19, "percent_with_a_gap": 80.0}, "partly_crystallised": false, "strongest_bragg_peak_of_the_cations": 0.17, "mean_atom_of_the_channel_faces": {"bonds_to_insulator_anions": 2.062, "bonds_to_insulator_cations": 0.0, "bonds_along_the_face": 0.0, "share_with_under_four_bonds": 0.0}, "largest_force_left_ev_angstrom": 0.063, "quench_ps": 13.8, "structure_from_learned_potential": {"lattice_angstrom": [[10.99, 0.0, 0.0], [0.0, 10.99, 0.0], [0.0, 0.0, 32.109]], "sites_fractional": [["Si", 0.0372, 0.0369, 0.4315], ["Si", 0.2232, 0.2608, 0.428], ["Si", 0.9726, 0.483, 0.425], ["Si", 0.2768, 0.7619, 0.4232], ["Si", 0.4663, 0.9791, 0.4319], ["Si", 0.7582, 0.2886, 0.4308], ["Si", 0.5191, 0.5206, 0.4225], ["Si", 0.7281, 0.7225, 0.4363], ["Ge", 0.1121, 0.3782, 0.3808], ["Si", 0.3735, 0.1372, 0.3903], ["Ge", 0.1247, 0.8795, 0.3879], ["Si", 0.3834, 0.6303, 0.3802], ["Ge", 0.625, 0.3767, 0.3817], ["Si", 0.874, 0.1321, 0.3926], ["Ge", 0.6244, 0.876, 0.3926], ["Si", 0.8726, 0.6358, 0.3877], ["Si", 0.9911, 0.2441, 0.342], ["Ge", 0.2538, 0.0062, 0.3437], ["Si", 0.0003, 0.7535, 0.344], ["Ge", 0.2509, 0.5021, 0.3412], ["Si", 0.4977, 0.2476, 0.3429], ["Ge", 0.7522, 0.0026, 0.3469], ["Si", 0.509, 0.7567, 0.3417], ["Ge", 0.7553, 0.507, 0.3414], ["Si", 0.1236, 0.1264, 0.2995], ["Si", 0.3764, 0.3736, 0.2995], ["Si", 0.1236, 0.6264, 0.2995], ["Si", 0.3764, 0.8736, 0.2995], ["Si", 0.6236, 0.1264, 0.2995], ["Si", 0.8764, 0.3736, 0.2995], ["Si", 0.6236, 0.6264, 0.2995], ["Si", 0.8764, 0.8736, 0.2995], ["Si", 0.9986, 0.0014, 0.2577], ["Si", 0.2514, 0.2486, 0.2577], ["Si", 0.9986, 0.5014, 0.2577], ["Si", 0.2514, 0.7486, 0.2577], ["Si", 0.4986, 0.0014, 0.2577], ["Si", 0.7514, 0.2486, 0.2577], ["Si", 0.4986, 0.5014, 0.2577], ["Si", 0.7514, 0.7486, 0.2577], ["Ge", 0.1236, 0.3736, 0.2149], ["Si", 0.3764, 0.1264, 0.2149], ["Ge", 0.1236, 0.8736, 0.2149], ["Si", 0.3764, 0.6264, 0.2149], ["Ge", 0.6236, 0.3736, 0.2149], ["Si", 0.8764, 0.1264, 0.2149], ["Ge", 0.6236, 0.8736, 0.2149], ["Si", 0.8764, 0.6264, 0.2149], ["Si", 0.9986, 0.2486, 0.1711], ["Ge", 0.2514, 0.0014, 0.1711], ["Si", 0.9986, 0.7486, 0.1711], ["Ge", 0.2514, 0.5014, 0.1711], ["Si", 0.4986, 0.2486, 0.1711], ["Ge", 0.7514, 0.0014, 0.1711], ["Si", 0.4986, 0.7486, 0.1711], ["Ge", 0.7514, 0.5014, 0.1711], ["Si", 0.1236, 0.1264, 0.1284], ["Si", 0.3764, 0.3736, 0.1284], ["Si", 0.1236, 0.6264, 0.1284], ["Si", 0.3764, 0.8736, 0.1284], ["Si", 0.6236, 0.1264, 0.1284], ["Si", 0.8764, 0.3736, 0.1284], ["Si", 0.6236, 0.6264, 0.1284], ["Si", 0.8764, 0.8736, 0.1284], ["Si", 0.0002, 0.9986, 0.0867], ["Si", 0.2477, 0.2564, 0.0864], ["Si", 0.0015, 0.5009, 0.0856], ["Si", 0.2561, 0.7505, 0.0847], ["Si", 0.4965, 0.9975, 0.0875], ["Si", 0.7535, 0.2483, 0.087], ["Si", 0.5023, 0.5018, 0.0829], ["Si", 0.7588, 0.7396, 0.0853], ["Ge", 0.1132, 0.3682, 0.0409], ["Si", 0.3771, 0.131, 0.0467], ["Ge", 0.1261, 0.8776, 0.0421], ["Si", 0.3835, 0.6358, 0.0389], ["Ge", 0.6337, 0.3664, 0.0409], ["Si", 0.879, 0.1245, 0.0449], ["Ge", 0.6146, 0.8549, 0.0482], ["Si", 0.8831, 0.6166, 0.0377], ["Si", 0.9789, 0.2026, 0.9866], ["Ge", 0.2287, 0.0422, 0.9999], ["Si", 0.0261, 0.7341, 0.999], ["Ge", 0.2369, 0.5188, 0.999], ["Si", 0.5169, 0.2232, 0.0021], ["Ge", 0.7184, 0.0092, 0.0103], ["Si", 0.5246, 0.7403, 0.9924], ["Ge", 0.7948, 0.4437, 0.9913], ["Ti", 0.7728, 0.4546, 0.7044], ["Ti", 0.7516, 0.1497, 0.572], ["Ca", 0.2583, 0.2786, 0.9341], ["O", 0.5808, 0.5639, 0.8711], ["O", 0.0734, 0.5428, 0.6195], ["O", 0.3418, 0.6176, 0.6118], ["O", 0.3694, 0.895, 0.6958], ["O", 0.2697, 0.4284, 0.6558], ["O", 0.8306, 0.5984, 0.574], ["O", 0.451, 0.288, 0.9639], ["O", 0.9474, 0.6152, 0.8812], ["O", 0.2041, 0.5604, 0.5366], ["O", 0.0485, 0.5135, 0.7969], ["Ca", 0.8017, 0.2677, 0.9028], ["Ti", 0.954, 0.2604, 0.7095], ["Ca", 0.4979, 0.7658, 0.8421], ["Ti", 0.2151, 0.4969, 0.5897], ["O", 0.5046, 0.9227, 0.6317], ["O", 0.8579, 0.3678, 0.7489], ["O", 0.2277, 0.5413, 0.8585], ["Ti", 0.9618, 0.6292, 0.8261], ["O", 0.57, 0.0345, 0.7297], ["Ti", 0.659, 0.9254, 0.6129], ["O", 0.2608, 0.0441, 0.8298], ["Ti", 0.105, 0.1582, 0.8362], ["O", 0.6118, 0.1157, 0.9873], ["O", 0.1443, 0.1385, 0.8897], ["O", 0.6227, 0.6182, 0.437], ["Ti", 0.2604, 0.2611, 0.6971], ["O", 0.0556, 0.0059, 0.8058], ["O", 0.2815, 0.0236, 0.9485], ["O", 0.3899, 0.3208, 0.726], ["O", 0.5909, 0.3155, 0.8765], ["O", 0.1617, 0.636, 0.7049], ["Ca", 0.1419, 0.6656, 0.9056], ["Ti", 0.1903, 0.8805, 0.8236], ["Ti", 0.2916, 0.0243, 0.8907], ["O", 0.1357, 0.146, 0.4419], ["O", 0.8682, 0.3858, 0.4392], ["O", 0.1039, 0.3439, 0.7026], ["O", 0.648, 0.8137, 0.89], ["Ti", 0.9034, 0.9498, 0.9371], ["O", 0.1271, 0.6389, 0.9796], ["O", 0.2185, 0.8642, 0.8801], ["O", 0.6547, 0.8718, 0.7979], ["O", 0.8941, 0.9163, 0.7474], ["Ti", 0.682, 0.6991, 0.7651], ["O", 0.3188, 0.809, 0.801], ["O", 0.7642, 0.1255, 0.7946], ["O", 0.3761, 0.1857, 0.8864], ["O", 0.9833, 0.809, 0.9575], ["Ca", 0.3599, 0.192, 0.7867], ["Ti", 0.0158, 0.0191, 0.7453], ["O", 0.9268, 0.7544, 0.6458], ["O", 0.7541, 0.5288, 0.6443], ["O", 0.0397, 0.5247, 0.4679], ["O", 0.3661, 0.8705, 0.4405], ["O", 0.9484, 0.2307, 0.8455], ["O", 0.4404, 0.5716, 0.7016], ["O", 0.2458, 0.6629, 0.4594], ["O", 0.5791, 0.5878, 0.7872], ["O", 0.4953, 0.8548, 0.9621], ["Ti", 0.241, 0.9944, 0.6881], ["O", 0.0521, 0.0513, 0.5694], ["O", 0.8401, 0.3159, 0.6749], ["O", 0.5976, 0.6354, 0.9685], ["O", 0.1866, 0.9457, 0.6373], ["O", 0.2211, 0.3465, 0.5782], ["O", 0.6231, 0.4232, 0.7209], ["Ti", 0.5317, 0.1566, 0.872], ["Ti", 0.4133, 0.517, 0.6504], ["O", 0.2903, 0.4838, 0.9483], ["O", 0.8189, 0.6931, 0.8053], ["O", 0.2418, 0.3614, 0.465], ["Ti", 0.5602, 0.3696, 0.5044], ["O", 0.0566, 0.7657, 0.8186], ["Ti", 0.5934, 0.9313, 0.9204], ["O", 0.4985, 0.3653, 0.7991], ["O", 0.9827, 0.1887, 0.7644], ["O", 0.3551, 0.0125, 0.5562], ["O", 0.3218, 0.5221, 0.7734], ["Ca", 0.8687, 0.8993, 0.8188], ["O", 0.1271, 0.9081, 0.7217], ["O", 0.5075, 0.0269, 0.4775], ["O", 0.8367, 0.1142, 0.526], ["O", 0.5254, 0.1049, 0.8164], ["O", 0.9504, 0.5363, 0.685], ["O", 0.5365, 0.4415, 0.6218], ["O", 0.5644, 0.7771, 0.7285], ["Ti", 0.7925, 0.7352, 0.5429], ["O", 0.7738, 0.626, 0.7271], ["O", 0.7377, 0.448, 0.9395], ["Ca", 0.3362, 0.8414, 0.6057], ["Ti", 0.633, 0.0291, 0.7819], ["O", 0.9167, 0.3324, 0.9721], ["Ca", 0.2244, 0.1436, 0.5896], ["Ca", 0.3294, 0.7171, 0.7377], ["O", 0.7679, 0.7391, 0.4847], ["Ti", 0.1979, 0.5201, 0.4833], ["O", 0.8967, 0.9314, 0.8857], ["Ca", 0.9761, 0.9588, 0.6353], ["Ti", 0.957, 0.9979, 0.5304], ["O", 0.799, 0.0424, 0.6102], ["Ti", 0.9064, 0.6048, 0.6302], ["O", 0.4592, 0.9687, 0.8852], ["Ca", 0.5149, 0.4657, 0.9333], ["O", 0.6584, 0.0891, 0.9011], ["O", 0.7471, 0.9312, 0.9601], ["O", 0.6724, 0.8022, 0.5738], ["O", 0.6078, 0.0619, 0.5673], ["O", 0.6771, 0.2865, 0.4738], ["Ti", 0.2043, 0.4676, 0.8116], ["O", 0.619, 0.4794, 0.5405], ["O", 0.7684, 0.3917, 0.8274], ["Ti", 0.8564, 0.2662, 0.798], ["O", 0.128, 0.1755, 0.9847], ["O", 0.701, 0.8916, 0.6658], ["O", 0.1965, 0.2919, 0.8166], ["Ti", 0.4777, 0.0817, 0.5307], ["Ca", 0.7478, 0.6398, 0.9093], ["Ti", 0.6104, 0.441, 0.8345], ["O", 0.4721, 0.4553, 0.4654], ["O", 0.0062, 0.9778, 0.4761], ["O", 0.9896, 0.1016, 0.6913], ["Ti", 0.5493, 0.9039, 0.6941], ["O", 0.2878, 0.1536, 0.6566], ["O", 0.7406, 0.3097, 0.5868], ["Ti", 0.4715, 0.4553, 0.7499], ["O", 0.9278, 0.1154, 0.948], ["O", 0.9099, 0.8464, 0.5502], ["Ti", 0.6809, 0.4594, 0.5956], ["Ti", 0.1147, 0.5076, 0.6784], ["O", 0.2305, 0.13, 0.7316], ["O", 0.4675, 0.2484, 0.5274], ["Ca", 0.9693, 0.7318, 0.7191]]}, "structure_after_r2scan": {"lattice_angstrom": [[10.99, 0.0, 0.0], [0.0, 10.99, 0.0], [0.0, 0.0, 32.109]], "sites_fractional": [["Si", 0.0342, 0.0325, 0.4309], ["Si", 0.2202, 0.2532, 0.4279], ["Si", 0.9716, 0.479, 0.4252], ["Si", 0.2774, 0.7577, 0.424], ["Si", 0.4647, 0.9743, 0.4311], ["Si", 0.7597, 0.2851, 0.4297], ["Si", 0.518, 0.5167, 0.4223], ["Si", 0.7246, 0.7176, 0.4348], ["Ge", 0.1117, 0.375, 0.3812], ["Si", 0.3727, 0.1338, 0.3908], ["Ge", 0.1238, 0.8749, 0.3887], ["Si", 0.382, 0.6273, 0.3807], ["Ge", 0.6241, 0.3739, 0.3816], ["Si", 0.8738, 0.1294, 0.3923], ["Ge", 0.6224, 0.8728, 0.3923], ["Si", 0.8727, 0.6329, 0.3884], ["Si", 0.9904, 0.2432, 0.3416], ["Ge", 0.2525, 0.0038, 0.3439], ["Si", 0.9989, 0.7517, 0.3438], ["Ge", 0.2497, 0.5005, 0.3412], ["Si", 0.4959, 0.2452, 0.3426], ["Ge", 0.7511, 0.0008, 0.3462], ["Si", 0.5067, 0.7537, 0.3415], ["Ge", 0.7546, 0.5059, 0.3414], ["Si", 0.1236, 0.1264, 0.2995], ["Si", 0.3764, 0.3736, 0.2995], ["Si", 0.1236, 0.6264, 0.2995], ["Si", 0.3764, 0.8736, 0.2995], ["Si", 0.6236, 0.1264, 0.2995], ["Si", 0.8764, 0.3736, 0.2995], ["Si", 0.6236, 0.6264, 0.2995], ["Si", 0.8764, 0.8736, 0.2995], ["Si", 0.9986, 0.0014, 0.2577], ["Si", 0.2514, 0.2486, 0.2577], ["Si", 0.9986, 0.5014, 0.2577], ["Si", 0.2514, 0.7486, 0.2577], ["Si", 0.4986, 0.0014, 0.2577], ["Si", 0.7514, 0.2486, 0.2577], ["Si", 0.4986, 0.5014, 0.2577], ["Si", 0.7514, 0.7486, 0.2577], ["Ge", 0.1236, 0.3736, 0.2149], ["Si", 0.3764, 0.1264, 0.2149], ["Ge", 0.1236, 0.8736, 0.2149], ["Si", 0.3764, 0.6264, 0.2149], ["Ge", 0.6236, 0.3736, 0.2149], ["Si", 0.8764, 0.1264, 0.2149], ["Ge", 0.6236, 0.8736, 0.2149], ["Si", 0.8764, 0.6264, 0.2149], ["Si", 0.9986, 0.2486, 0.1711], ["Ge", 0.2514, 0.0014, 0.1711], ["Si", 0.9986, 0.7486, 0.1711], ["Ge", 0.2514, 0.5014, 0.1711], ["Si", 0.4986, 0.2486, 0.1711], ["Ge", 0.7514, 0.0014, 0.1711], ["Si", 0.4986, 0.7486, 0.1711], ["Ge", 0.7514, 0.5014, 0.1711], ["Si", 0.1236, 0.1264, 0.1284], ["Si", 0.3764, 0.3736, 0.1284], ["Si", 0.1236, 0.6264, 0.1284], ["Si", 0.3764, 0.8736, 0.1284], ["Si", 0.6236, 0.1264, 0.1284], ["Si", 0.8764, 0.3736, 0.1284], ["Si", 0.6236, 0.6264, 0.1284], ["Si", 0.8764, 0.8736, 0.1284], ["Si", 0.9996, 0.9981, 0.0871], ["Si", 0.246, 0.2565, 0.086], ["Si", 0.0012, 0.5003, 0.0852], ["Si", 0.2548, 0.7507, 0.0849], ["Si", 0.4957, 0.997, 0.0875], ["Si", 0.7516, 0.2489, 0.0873], ["Si", 0.5004, 0.5036, 0.0833], ["Si", 0.7565, 0.741, 0.0855], ["Ge", 0.106, 0.3627, 0.0401], ["Si", 0.3735, 0.1283, 0.0466], ["Ge", 0.1228, 0.8754, 0.0423], ["Si", 0.378, 0.6334, 0.0385], ["Ge", 0.6278, 0.3668, 0.0419], ["Si", 0.8747, 0.1214, 0.046], ["Ge", 0.6126, 0.8549, 0.0476], ["Si", 0.8788, 0.6166, 0.0381], ["Si", 0.9778, 0.2067, 0.9905], ["Ge", 0.2255, 0.0369, 0.0004], ["Si", 0.0199, 0.7339, 0.9994], ["Ge", 0.2288, 0.5161, 0.9995], ["Si", 0.5128, 0.2232, 0.0028], ["Ge", 0.7155, 0.0099, 0.0104], ["Si", 0.5189, 0.7389, 0.9936], ["Ge", 0.7873, 0.4435, 0.9926], ["Ti", 0.7681, 0.4419, 0.7037], ["Ti", 0.7443, 0.1361, 0.573], ["Ca", 0.2546, 0.2724, 0.9353], ["O", 0.5765, 0.5564, 0.8708], ["O", 0.0675, 0.5272, 0.6179], ["O", 0.336, 0.6068, 0.6111], ["O", 0.3654, 0.8867, 0.6971], ["O", 0.2653, 0.4152, 0.6533], ["O", 0.8225, 0.5848, 0.5733], ["O", 0.4465, 0.2876, 0.9643], ["O", 0.9452, 0.605, 0.8814], ["O", 0.207, 0.5458, 0.5367], ["O", 0.0433, 0.5079, 0.7962], ["Ca", 0.7923, 0.2578, 0.9077], ["Ti", 0.9475, 0.2451, 0.7073], ["Ca", 0.4967, 0.7579, 0.8422], ["Ti", 0.2099, 0.4779, 0.5889], ["O", 0.4958, 0.9036, 0.6307], ["O", 0.8565, 0.3587, 0.7474], ["O", 0.2254, 0.5245, 0.8576], ["Ti", 0.9571, 0.6222, 0.8265], ["O", 0.5699, 0.0218, 0.728], ["Ti", 0.6498, 0.91, 0.6113], ["O", 0.2557, 0.0345, 0.8296], ["Ti", 0.1006, 0.1481, 0.8356], ["O", 0.6127, 0.1206, 0.9877], ["O", 0.1392, 0.1308, 0.8889], ["O", 0.6203, 0.6128, 0.439], ["Ti", 0.2556, 0.2475, 0.6948], ["O", 0.0518, 0.9968, 0.8039], ["O", 0.2764, 0.014, 0.9484], ["O", 0.3835, 0.309, 0.7246], ["O", 0.582, 0.3084, 0.8759], ["O", 0.157, 0.6219, 0.7033], ["Ca", 0.1437, 0.6449, 0.9066], ["Ti", 0.1868, 0.8714, 0.8238], ["Ti", 0.2869, 0.0145, 0.8913], ["O", 0.1333, 0.1393, 0.4436], ["O", 0.8669, 0.3834, 0.4406], ["O", 0.099, 0.3288, 0.7002], ["O", 0.6448, 0.8072, 0.8907], ["Ti", 0.9005, 0.9539, 0.9373], ["O", 0.1197, 0.6372, 0.98], ["O", 0.2141, 0.8541, 0.88], ["O", 0.6487, 0.8625, 0.798], ["O", 0.8899, 0.9008, 0.747], ["Ti", 0.6786, 0.6877, 0.7651], ["O", 0.3139, 0.797, 0.8013], ["O", 0.7568, 0.1144, 0.7948], ["O", 0.3709, 0.1757, 0.8873], ["O", 0.9727, 0.8095, 0.9585], ["Ca", 0.3526, 0.1806, 0.7849], ["Ti", 0.0099, 0.0049, 0.7435], ["O", 0.9243, 0.7395, 0.6451], ["O", 0.7509, 0.5152, 0.6439], ["O", 0.0395, 0.5209, 0.4683], ["O", 0.3644, 0.8673, 0.4422], ["O", 0.9441, 0.2238, 0.8428], ["O", 0.4332, 0.5609, 0.7005], ["O", 0.2467, 0.6595, 0.4608], ["O", 0.5728, 0.5787, 0.7865], ["O", 0.4908, 0.8536, 0.9624], ["Ti", 0.2372, 0.9815, 0.6858], ["O", 0.044, 0.0357, 0.5679], ["O", 0.829, 0.3002, 0.6744], ["O", 0.5904, 0.6344, 0.9684], ["O", 0.1866, 0.9306, 0.6345], ["O", 0.2087, 0.3276, 0.5774], ["O", 0.6176, 0.4125, 0.7208], ["Ti", 0.5246, 0.1485, 0.8708], ["Ti", 0.4086, 0.507, 0.6489], ["O", 0.2774, 0.4816, 0.9477], ["O", 0.8111, 0.6839, 0.8068], ["O", 0.2403, 0.3528, 0.4656], ["Ti", 0.5594, 0.3595, 0.5024], ["O", 0.0493, 0.7593, 0.8192], ["Ti", 0.5881, 0.9255, 0.9205], ["O", 0.4893, 0.3563, 0.7983], ["O", 0.9686, 0.1719, 0.7612], ["O", 0.3515, 0.0018, 0.5535], ["O", 0.3149, 0.5119, 0.7721], ["Ca", 0.8638, 0.8918, 0.8193], ["O", 0.1214, 0.8952, 0.7188], ["O", 0.5111, 0.0207, 0.4768], ["O", 0.8253, 0.0974, 0.5266], ["O", 0.5171, 0.0945, 0.8148], ["O", 0.9459, 0.522, 0.6839], ["O", 0.5328, 0.4341, 0.6203], ["O", 0.5612, 0.7646, 0.7278], ["Ti", 0.785, 0.7223, 0.5414], ["O", 0.7713, 0.6129, 0.7275], ["O", 0.7285, 0.4446, 0.9406], ["Ca", 0.3309, 0.8257, 0.5994], ["Ti", 0.6265, 0.0187, 0.781], ["O", 0.9046, 0.3309, 0.9734], ["Ca", 0.2179, 0.1258, 0.5875], ["Ca", 0.3238, 0.7068, 0.7371], ["O", 0.7652, 0.7377, 0.4837], ["Ti", 0.1982, 0.5125, 0.4824], ["O", 0.8939, 0.9396, 0.8854], ["Ca", 0.9732, 0.9424, 0.6327], ["Ti", 0.9468, 0.983, 0.5291], ["O", 0.793, 0.0265, 0.6101], ["Ti", 0.9017, 0.5906, 0.6286], ["O", 0.4535, 0.959, 0.8845], ["Ca", 0.5093, 0.4644, 0.9341], ["O", 0.6494, 0.0846, 0.9009], ["O", 0.7429, 0.9339, 0.9595], ["O", 0.6629, 0.7869, 0.5724], ["O", 0.6001, 0.0488, 0.5686], ["O", 0.6775, 0.2773, 0.4728], ["Ti", 0.1983, 0.4567, 0.81], ["O", 0.6193, 0.4677, 0.539], ["O", 0.7578, 0.381, 0.8247], ["Ti", 0.8489, 0.2566, 0.7968], ["O", 0.1251, 0.1665, 0.9839], ["O", 0.6946, 0.876, 0.6642], ["O", 0.19, 0.2813, 0.8145], ["Ti", 0.4757, 0.0733, 0.5294], ["Ca", 0.7443, 0.6341, 0.9104], ["Ti", 0.602, 0.4315, 0.8343], ["O", 0.47, 0.4486, 0.465], ["O", 0.9989, 0.9702, 0.4753], ["O", 0.9852, 0.087, 0.6886], ["Ti", 0.5462, 0.8899, 0.693], ["O", 0.284, 0.1399, 0.6545], ["O", 0.7372, 0.2974, 0.5874], ["Ti", 0.4654, 0.4433, 0.7488], ["O", 0.923, 0.1183, 0.9504], ["O", 0.9021, 0.8316, 0.5512], ["Ti", 0.6783, 0.4486, 0.5939], ["Ti", 0.11, 0.4935, 0.6768], ["O", 0.2252, 0.1179, 0.7296], ["O", 0.4686, 0.2394, 0.5275], ["Ca", 0.965, 0.7167, 0.7174]]}, "definitions": "The barrier for holes is the channel's valence edge less the insulator's, and that for electrons is the insulator's conduction edge less the channel's. By our own rule, the glass's valence edge passes over one filled level for every 20 anions, which in oxides usually puts it 0.2 to 0.7 eV under the highest, and with nitrogen can put it further. Its conduction edge passes over up to as many empty levels that are spread over fewer than ten atoms.", "run_times": ["r²SCAN and HSE06 on the channel's crystal in our DFT code (8 atoms): 120 s on 16 vCPUs (Intel Xeon).", "melt, quench and vibrations of the glass with PET-MAD, 6 runs (108 atoms): 1,785 to 2,761 s each on 4 vCPUs (AMD EPYC).", "r²SCAN relaxation of the glass in our DFT code, 6 runs (108 atoms): 298 to 961 s each on 16 vCPUs (Intel Xeon).", "levels of the glass in our DFT code, once with HSE06 and twice with dielectric-dependent PBE0, 6 runs (108 atoms): 415 to 753 s each on 16 vCPUs (Intel Xeon).", "melt and quench of the insulator on the channel with PET-MAD, 10 runs (223 atoms): 451 to 1,627 s each on 16 vCPUs (AMD EPYC, Intel Xeon).", "r²SCAN relaxation of the stack in our DFT code, 10 runs (223 atoms): 188 to 380 s each on 16 vCPUs (AMD EPYC, Intel Xeon)."]}